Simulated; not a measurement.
{"formula": "Ta2MnCo9", "space_group": "P4/mmm", "property": "optical response and colour of a metal", "method": {"name": "r²SCAN", "program": "dft", "known_error": "In our tests on 21 metals, its reflectance near 633 nm missed the measured one by 4 percentage points in the median, but by 19 to 28 in copper, TiN and AuAl₂, and in an earlier test by 38 in VN."}, "notes": ["The spectrum is that of independent particles, without local fields or spin–orbit coupling. The free electrons' damping isn't calculated, but taken as 0.1 eV. The transitions between bands are smeared by 0.1 eV, and their lifetimes, which would smooth peaks and dips, are left out.", "A reflectance is a flat surface's at normal incidence, and the colour is that of its mirror reflection in daylight. They and ε are means over polarisations. The film is free-standing and has that mean ε, and the sunlight is AM1.5G. The sphere is far smaller than the wavelength, and a value for a range is a mean over photon energy. The dip is the lowest clear local minimum from 390 to 750 nm, and its place is only rough.", "These are the figures of the magnetic order that is given, and can change much with that order. The plasma energy and colour can be far off if the moments are false.", "The lowest plasmon is taken as the first energy at which ε₁ rises through zero with an ε₂ under 2, or under 5 if that zero is sharp. The strongest peak of energy loss can lie far higher. Over 8 eV ε₁ often grazes zero, so the plasmon can be many eV wide, and another zero could have counted. Its energy hasn't been tested against measurement.", "The remaining notes are on the crystal's structure and ground state.", "r²SCAN puts the magnetic metals Cr, Fe and Co too low in energy beside many of their compounds, so one that has been made can seem unstable, most of all where that element is among its competing phases.", "r²SCAN can give a metal moments that are too large, or that the real one lacks, and can choose the wrong order."], "structure": {"cell": {"a": 3.593, "c": 11.035}, "sites": [["Ta", "2g", 0, 0, 0.3372], ["Mn", "1a", 0, 0, 0], ["Co", "1c", 0.5, 0.5, 0], ["Co", "2e", 0, 0.5, 0.5], ["Co", "2h", 0.5, 0.5, 0.3351], ["Co", "4i", 0, 0.5, 0.1632]], "relaxed_in": "r²SCAN", "starting_structure": "a calculated one from the Alexandria database"}, "values": {"unscreened_plasma_energy_of_free_electrons_eV": 3.27, "least_unscreened_plasma_energy_over_polarisations_eV": 2.79, "polarisation_of_plasmon_and_onset": "across c", "lowest_plasmon_eV": 16.46, "interband_onset_eV": null, "reflectance_percent": {"450 nm": 61, "550 nm": 58, "633 nm": 59, "650 nm": 59}, "permittivity_at_633_nm": {"ε1": 5.0, "ε2": 33}, "dip_in_reflectance": {"wavelength_nm": 720, "reflectance_percent": 57}, "interband_ε2": {"0.5 eV": 57, "0.75 eV": 46, "1 eV": 49, "1.25 eV": 50, "1.5 eV": 34, "2 eV": 32, "3 eV": 23, "5 eV": 8.2}, "colour_CIELAB": {"L*": 81, "a*": 1, "b*": -2, "C*": 2}, "sunlight_absorbed_by_an_opaque_piece_percent": 39, "daylight_through_a_10_nm_film_percent": 14, "width_of_hyperbolic_range_eV": 0.0, "absorption_of_a_small_sphere_in_water_um2_per_um3": {"400 to 700 nm": 9.0, "700 to 1350 nm": 3.5}, "mean_interband_ε2_from_800_to_2500_nm": 46}, "ground_state": {"method": "r²SCAN", "program": "dft", "energy_above_hull_meV_per_atom": 110, "magnetic_order": "ferromagnetic"}, "notes_on_the_results": {"notes": ["The free electrons' plasma energy is 3.27 eV (3.5 across c and 2.8 along c). The plasmon is given for light polarised across c, where the crystal conducts best. That polarisation's ε₁ first rises through zero at 0.52 eV, but with an ε₂ of 61 that is too damped to count as a plasmon. The lowest zero that is sharp, or has little loss, is the plasmon at 16.46 eV.", "For light polarised across c, the ε₂ of the transitions between bands is already over 1 at 0.3 eV, the lowest energy that is looked at, so no onset is given. A clear window, in which it stays under 1 just above the plasmon, is looked for only where the plasmon lies under 5 eV.", "The absorption of a small sphere of it in water has no strong, clear peak between 0.5 and 5 eV, but rises to 61 μm² per μm³ by 5 eV. The sphere's plasmon needs ε₁ near −3.5 and a small ε₂.", "From 2.04 eV to 2.38 eV, ε₁ is negative for one polarisation and positive for another, and that is the widest of several such stretches. But to count as hyperbolic it has to be larger in size than ε₂ in both, and no such range is 0.05 eV wide. Within that stretch it comes nearest at 2.20 eV, where ε is 6.4 + 30i across c and −2.0 + 27i along c."]}, "run_times": {"this_property": ["r²SCAN single point with independent-particle optics (12 atoms, 784 k-points, 196-point k-mesh for the optics, 211 bands, k·p interpolation between the k-points, spin-polarised): 4.3 min on 16 vCPUs (Intel Xeon)."]}}